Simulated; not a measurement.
{"formula": "C28H24Cd2N6O12", "space_group": "P-1", "property": "orbital make-up of the electronic states", "method": {"name": "r²SCAN+rVV10, with Löwdin's projections of the states", "program": "our DFT code", "known_error": "In our tests on 61 crystals, our DFT code and VASP agreed within 0.05 eV on a centre and 1 point on a share nine times in ten, but another choice of orbitals often changes a share by 10 to 60% of itself, and typically moves a centre by 0.1 eV, or by 0.3 for an early metal's d and 0.7 for a metal's p."}, "notes": ["Our DFT code projects the states on free atoms' orbitals, made orthogonal by Löwdin's method, and our own script averages over energy, so counts and shares are approximate.", "A shell's centre is the mean energy of the middle 80% of its filled states, over all its element's atoms, and its marks are the means around their 10% and 90% points. Its count includes its share of the bonds, so a formally empty shell has one too.", "What a shell has below the lowest energy that is counted, as in the 2s bands of N, O and F, is left out, so its count can be short.", "In our tests against measurement (in arXiv:1505.05245 and arXiv:2007.11150), r²SCAN put the d states of Zn and Cd 1.6 to 3.2 eV too high.", "Energies are from the valence-band top, and states are counted down to −12 eV, or −17 for Cd 4d. A shell may have gaps between its marks, so its centre is a mean and needn't be a level. Weight in a distant band can pull a mark far out, and the centre too.", "The shares of the highest filled and the lowest empty state are means over any states that are degenerate with them. Those within 0.3 eV can differ, since a flatter band nearby can outweigh that state.", "The rest of the states lies in shells that aren't named, such as most elements' outer s, or in no orbital, as between the atoms. Most metals' empty p shells aren't projected on, so their neighbours' counts and shares take in part of that weight.", "The remaining notes are on the crystal's structure and ground state.", "The gap in r²SCAN+rVV10 is typically 20 to 30% too narrow, by our tests."], "values": {"filled_shells": {"N 2p": {"electrons_per_atom": 3.0, "centre_eV": -5.0, "lower_mark_eV": -9.3, "upper_mark_eV": -0.9}, "H 1s": {"electrons_per_atom": 0.7, "centre_eV": -5.83, "lower_mark_eV": -9.9, "upper_mark_eV": -2.9}, "Cd 4d": {"electrons_per_atom": 10.0, "centre_eV": -6.17, "lower_mark_eV": -7.1, "upper_mark_eV": -4.5}, "C 2p": {"electrons_per_atom": 2.7, "centre_eV": -4.94, "lower_mark_eV": -9.7, "upper_mark_eV": -1.1}, "O 2p": {"electrons_per_atom": 4.7, "centre_eV": -3.33, "lower_mark_eV": -8.0, "upper_mark_eV": -0.6}}, "shares_within_0.3_eV_of_the_valence_band_top_percent": {"C 2p": 71, "O 2p": 19, "N 2p": 7, "H 1s": 1, "the rest": 1}, "shares_within_0.3_eV_of_the_conduction_band_bottom_percent": {"C 2p": 74, "N 2p": 22, "O 2p": 1, "the rest": 4}, "shares_of_the_highest_filled_state_percent": {"C 2p": 84, "O 2p": 10, "N 2p": 5, "the rest": 1}, "shares_of_the_lowest_empty_state_percent": {"C 2p": 71, "N 2p": 24, "the rest": 4}}, "structure": {"cell": {"a": 7.646, "b": 9.205, "c": 11.159, "alpha": 102.71, "beta": 105.83, "gamma": 105.81}, "sites": [["N", "2i", 0.0431, 0.2803, 0.2762], ["N", "2i", 0.1097, 0.3842, 0.6834], ["N", "2i", 0.2228, 0.0212, 0.7953], ["H", "2i", 0.0805, 0.7813, 0.1607], ["H", "2i", 0.1627, 0.4598, 0.0129], ["H", "2i", 0.2431, 0.6269, 0.6139], ["H", "2i", 0.2614, 0.4782, 0.4155], ["H", "2i", 0.3245, 0.052, 0.2243], ["H", "2i", 0.3465, 0.6053, 0.2546], ["H", "2i", 0.3567, 0.2153, 0.7505], ["H", "2i", 0.3477, 0.843, 0.4011], ["H", "2i", 0.4057, 0.7418, 0.5827], ["H", "2i", 0.4477, 0.6181, 0.0159], ["H", "2i", 0.4789, 0.0165, 0.6345], ["H", "2i", 0.5094, 0.2687, 0.1617], ["Cd", "2i", 0.0549, 0.8464, 0.578], ["C", "2i", 0.0159, 0.7388, 0.9519], ["C", "2i", 0.0545, 0.8006, 0.8526], ["C", "2i", 0.1172, 0.8304, 0.0871], ["C", "2i", 0.1306, 0.4114, 0.088], ["C", "2i", 0.1952, 0.9583, 0.8901], ["C", "2i", 0.1825, 0.4203, 0.3112], ["C", "2i", 0.2308, 0.4905, 0.2198], ["C", "2i", 0.2511, 0.9787, 0.1222], ["C", "2i", 0.2937, 0.0457, 0.0253], ["C", "2i", 0.3449, 0.169, 0.8303], ["C", "2i", 0.3569, 0.1375, 0.5094], ["C", "2i", 0.428, 0.2003, 0.0591], ["C", "2i", 0.4527, 0.2624, 0.9611], ["C", "2i", 0.4931, 0.9337, 0.4413], ["O", "2i", 0.0167, 0.7498, 0.3425], ["O", "2i", 0.1456, 0.422, 0.5872], ["O", "2i", 0.1916, 0.0796, 0.5201], ["O", "2i", 0.1971, 0.4756, 0.7967], ["O", "2i", 0.2983, 0.7378, 0.6173], ["O", "2i", 0.396, 0.2423, 0.4571]], "relaxed_in": "r²SCAN+rVV10", "starting_structure": "a measured one from the Crystallography Open Database"}, "ground_state": {"method": "r²SCAN+rVV10", "program": "our DFT code", "energy_above_hull_meV_per_atom": 274, "magnetic_order": "none"}, "run_times": {"this_property": ["Our DFT code, r²SCAN+rVV10 single point with density of states (72 atoms, 36 k-points, 336-point k-mesh for the density of states): 3.8 min on 16 vCPUs (AMD EPYC)."]}}